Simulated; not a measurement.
{"formula": "Ti4Mo3Cu", "space_group": "Pmmm", "property": "Bader charges", "method": {"name": "r²SCAN, with Bader's analysis of the density", "program": "our DFT code", "known_error": "In our tests on over 100 crystals, our DFT code's and VASP's mean charges of an element differed by 0.01 e in the median, and by about 0.3 e at most, in perchlorates, where our DFT code's match a calculation with all the electrons."}, "notes": ["Sites are numbered by element in the order of the structure's list, and are given only where an element's atoms differ by 0.05 e or more.", "A Bader charge is not an oxidation state: in a salt it's usually smaller, and in an alloy it also counts how the atoms share the space.", "Our own script averages the atoms' charges, and gives any maximum of the density on a bond between two like atoms of a non-metal or metalloid to those atoms.", "Electrons between the atoms, as in an electride, count as an atom's unless the density has a maximum there."], "structure": {"cell": {"a": 3.172, "b": 4.502, "c": 8.601}, "sites": [["Ti", "1a", 0, 0, 0], ["Ti", "1c", 0, 0, 0.5], ["Ti", "2r", 0, 0.5, 0.2472], ["Mo", "1f", 0.5, 0.5, 0], ["Mo", "2s", 0.5, 0, 0.2567], ["Cu", "1h", 0.5, 0.5, 0.5]], "relaxed_in": "r²SCAN", "starting_structure": "a calculated one from the Alexandria database"}, "values": {"mean_charges_e": {"Ti": 1.12, "Mo": -1.12, "Cu": -1.13}, "charges_of_unlike_sites_e": {"Mo1": -1.16, "Mo2": -1.09}, "mean_basin_volumes_Å3": {"Ti": 10.6, "Mo": 20.9, "Cu": 17.8}}, "ground_state": {"method": "r²SCAN", "program": "our DFT code", "energy_above_hull_meV_per_atom": 58, "magnetic_order": "none"}, "run_times": {"this_property": ["Our DFT code, r²SCAN single point with Bader charges (8 atoms, 704 k-points): 34 s on 4 vCPUs (AMD EPYC)."]}}